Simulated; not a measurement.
{"fragment": "Ni(iPr-dad)2", "formula": "NiC16H32N4", "abbreviations": {"iPr-dad": "1,4-diisopropyl-1,4-diazabutadiene, C8H16N2"}, "face": "δ-Ni₂Si(100)", "about": "Part of a network of reactions for the thermal atomic layer deposition of Ni2Si on itself. The slab was cut from the crystal at rev-vdW-DF2's lattice (a = 5.016, b = 3.715, c = 7.040 Å), and is 6.9 Å thick, with its lowest 44% of atoms held and Ni outermost. In rev-vdW-DF2 it had the lowest surface energy, by only 1 to 3%, of 57 endings of 9 low-index faces that aren't polar, each in its smallest cell, at chemical potentials midway between those of the film's equilibria with its two neighbouring solids. In rev-vdW-DF2's tests of this slab with Cl, CO and an adatom, a finer k-mesh than the energies' moved an energy of adsorption by up to 0.007 eV (0.5%), a wider cell (where the site was the same) by 0.009 eV (0.7%), and more held layers by 0.07 eV (5.0%), where the percentages are of those energies' mean size. The film is taken to be this form of the crystal, though it may grow in another, or be amorphous.", "method": "Plane-wave PAW DFT. rev-vdW-DF2 made the structures and vibrations, from starts that learned potentials proposed, and r²SCAN+rVV10, optB88-vdW and RPBE are single points on those structures. optB88-vdW is close kin to rev-vdW-DF2, so their agreement shows little, and RPBE has no dispersion, so it binds large fragments too weakly. A star marks what is adsorbed. Each fragment is alone in its cell on a clean face, where a film that grows is crowded and rough. Energies are electronic, with no zero-point energy unless they say so. The slab is Ni72Si36, with its lowest 48 atoms held, in a cell of 1.57 nm² by 27.5 Å, with a dipole correction. Its k-mesh is 2×2 shifted for structures and 2×2 shifted for energies, which are extrapolated from a Gaussian smearing of 0.2 eV. Each energy had a search for lower electronic states. rev-vdW-DF2's also tested for a magnet, and the other methods have spin only where it found one. Free molecules and solids were relaxed in rev-vdW-DF2 too, in cells and meshes of their own, and each method has one cutoff for them and the slab. Atoms count as bonded within 1.22 times the sum of their covalent radii plus 0.1 Å, and hollows of different stacking aren't told apart. Wavenumbers are with the slab held still, so by the reduced mass the stretch of a bond to one of its atoms is too low, by up to about half where that atom is much the lighter.", "search": "The learned potential PET-MAD relaxed 112 starts, which were made by bringing the free molecule down onto the face, so a form that lies behind a barrier isn't among them. It then tried 96 changes to the lowest. Another learned potential relaxed 144 more starts. DFT relaxed 4 of the proposed structures. Its metal stayed off the slab. ", "known_errors": ["Against 9 binding energies of H, O and small molecules on Ru, Rh and Ir, derived from measurements, the mean absolute error was 0.33 eV (29% of the mean size) in rev-vdW-DF2, 0.49 (43%) in r²SCAN+rVV10, 0.33 (29%) in optB88-vdW and 0.29 (25%) in RPBE. In rev-vdW-DF2, all of them were too strong. RPBE's error is mostly that of NH₃ and two alkanes, which it binds too weakly or not at all. In rev-vdW-DF2, 7 differences between them of over 0.2 eV (0.61 on average) were 25% off, and 100% had the right sign. So rev-vdW-DF2 missed our pass mark (0.2 eV and 25%, with differences under 50% off and 85% right in sign). Trends between faces are barely tested. No measured case had a halogen, a precursor or a large ligand, or was on Mo or a compound.", "In all 26 whole reactions that were checked against tabulated enthalpies (of metal halides, carbonyls and RuO₄), all four methods put the way from the gaseous precursor to the film too far uphill, by a mean 1.6 to 1.9 eV a molecule (47% to 57% of the mean size). Their spread doesn't show this error, and how it's shared among the steps is unknown.", "A random 75 early fragments were searched again, about three times as hard and from another seed. In rev-vdW-DF2 that found a state over 0.1 eV lower (3% of a mean formation energy) in 6 of them, by at most 0.8 eV. The larger ones among them had had about 50 to 65 starts on PET-MAD, where later ones have 112."], "adsorption_energy_eV": {"reaction": "Ni(iPr-dad)2(g) → Ni(iPr-dad)2*", "rev-vdW-DF2": -2.17, "r²SCAN+rVV10": -2.9, "optB88-vdW": -2.31, "RPBE": 0.31, "range": "3.21 eV, 167% of their mean size (0.73 eV without RPBE)", "signs": "differ, but only by RPBE's"}, "formation_energy_eV": {"reaction": "Ni(solid) + 16 CH4(g) + 4 NH3(g) → Ni(iPr-dad)2* + 22 H2(g)", "rev-vdW-DF2": 13.58, "r²SCAN+rVV10": 14.98, "optB88-vdW": 13.09, "RPBE": 19.81, "range": "6.72 eV, 44% of their mean size (1.89 eV without RPBE)", "signs": "agree"}, "desorption": {"about": "Whole, by detailed balance with an ideal gas, assuming that every collision sticks with no barrier, on 15 sites a nm². It may react sooner. The adsorbate's atoms vibrate harmonically on a rigid slab, with imaginary modes and those under 50 cm⁻¹ raised to that, which understates the entropy of what is loosely bound.", "°C": [200, 300, 400], "rev-vdW-DF2_zero_point_change_on_adsorbing_eV": -0.07, "free_energy_of_adsorption_at_10_Pa_eV": {"rev-vdW-DF2": [-0.63, -0.3, 0.03], "r²SCAN+rVV10": [-1.35, -1.02, -0.7], "optB88-vdW": [-0.77, -0.44, -0.11]}, "log10_rate_constant_per_s": {"rev-vdW-DF2": [-3.0, 1.0, 3.8], "r²SCAN+rVV10": [-10.8, -5.4, -1.6], "optB88-vdW": [-4.5, -0.2, 2.8], "range": [7.8, 6.4, 5.4]}, "unbound_at_this_structure_or_too_weakly_bound_for_a_rate_in": ["RPBE"]}, "in_rev-vdW-DF2": {"bonded": "N to 1 Ni; C to 1 Ni (×2); H to 1 Ni", "bonds_to_the_slab_Å": {"N12–Ni(s)": [2.04], "C13–Ni(s)": [2.05], "C15–Ni(s)": [2.23], "H16–Ni(s)": [1.79]}, "own_bonds_Å": {"C2–C6": 1.52, "C6–C8": 1.53, "Ni1–N12": 1.98, "C6–N12": 1.49, "N12–C13": 1.38, "C13–C15": 1.46, "C15–H16": 1.15, "Ni1–N17": 1.95, "C15–N17": 1.32, "N17–C18": 1.46, "C18–C20": 1.52, "C18–C24": 1.53, "C28–C32": 1.53, "C32–C34": 1.53, "Ni1–N38": 1.95, "C32–N38": 1.47, "N38–C39": 1.32, "C39–C41": 1.41, "Ni1–N43": 1.9, "C41–N43": 1.33, "N43–C44": 1.48, "C44–C46": 1.53, "C44–C50": 1.53}, "bader_charge_e": -0.01, "bader_charges_e": {"Ni1": 0.88, "C2": 0.01, "C6": 0.33, "C8": 0.02, "N12": -1.02, "C13": 0.31, "C15": 0.44, "N17": -1.07, "C18": 0.34, "C20": 0.02, "C24": 0.02, "C28": 0.03, "C32": 0.35, "C34": 0.02, "N38": -1.06, "C39": 0.5, "C41": 0.49, "N43": -1.06, "C44": 0.33, "C46": 0.01, "C50": 0.01}, "work_function_eV": {"clean": 4.96, "with_it": 3.63}, "d_band_centre_of_the_bonded_atoms_when_clean_eV": -1.34, "moment_of_the_cell_μB": 0.8, "largest_move_of_a_slab_atom_Å": 0.34, "wavenumbers_cm-1": "40 43 52 63 71 76 78 85 93 102 110 121 126 137 143 147 162 177 187 195 207 208 218 221 229 237 240 247 254 257 266 277 288 311 352 362 374 393 404 406 413 435 445 473 497 501 506 529 558 568 603 648 694 772 807 817 835 847 858 861 894 896 902 902 911 913 919 921 926 932 936 967 1008 1015 1056 1089 1093 1096 1098 1101 1108 1114 1136 1142 1144 1150 1152 1168 1200 1228 1241 1262 1271 1284 1299 1302 1309 1322 1331 1339 1344 1345 1353 1359 1361 1366 1369 1385 1393 1408 1418 1418 1421 1422 1427 1431 1435 1436 1438 1440 1442 1444 1448 1454 1460 1461 1505 2463 2497 2727 2874 2917 2923 2936 2938 2944 2945 2945 2949 2957 2978 2986 2994 2998 3001 3003 3005 3012 3012 3013 3021 3022 3023 3025 3031 3036 3046 3050 3075", "poses_and_their_eV_above_it_on_the_structures_mesh": [["Ni to 1 Ni; H to 1 Ni; N to 1 Ni; C to 1 Ni", 0.0], ["N to 1 Ni; C to 1 Ni (×2); H to 1 Ni", 0.0], ["C to 1 Ni; N to 1 Ni", 0.13], ["N to 1 Ni; C to 1 Ni", 0.15]], "structure_Å": "Ni1 0.00 0.00 3.08; C2 1.16 -3.20 2.73; H3 1.59 -2.55 3.50; H4 1.66 -2.92 1.76; H5 1.40 -4.25 2.96; C6 -0.34 -3.01 2.62; H7 -0.74 -3.71 1.87; C8 -0.99 -3.30 3.97; H9 -2.08 -3.13 3.94; H10 -0.56 -2.66 4.75; H11 -0.82 -4.35 4.25; N12 -0.67 -1.62 2.17; C13 -1.97 -1.42 1.77; H14 -2.70 -2.25 1.77; C15 -2.45 -0.05 1.85; H16 -3.59 0.13 1.80; N17 -1.62 0.83 2.40; C18 -1.94 2.25 2.40; H19 -2.13 2.52 1.31; C20 -0.75 3.08 2.85; H21 -0.47 2.86 3.89; H22 -0.99 4.15 2.76; H23 0.12 2.87 2.21; C24 -3.24 2.60 3.14; H25 -4.10 2.03 2.75; H26 -3.14 2.40 4.22; H27 -3.46 3.67 3.00; C28 -1.82 -0.88 6.72; H29 -2.80 -0.74 7.20; H30 -1.82 -1.86 6.22; H31 -1.06 -0.90 7.51; C32 -1.57 0.26 5.73; H33 -2.35 0.23 4.95; C34 -1.64 1.62 6.45; H35 -2.65 1.77 6.86; H36 -0.93 1.65 7.28; H37 -1.42 2.45 5.77; N38 -0.29 0.13 5.00; C39 0.84 0.12 5.68; H40 0.88 0.15 6.78; C41 2.02 0.11 4.90; H42 3.01 0.11 5.35; N43 1.82 0.15 3.59; C44 3.01 0.28 2.71; H45 2.64 0.13 1.68; C46 4.10 -0.75 2.98; H47 3.71 -1.78 2.93; H48 4.58 -0.60 3.96; H49 4.88 -0.66 2.21; C50 3.55 1.71 2.83; H51 4.37 1.86 2.11; H52 3.93 1.90 3.84; H53 2.77 2.45 2.60; Ni(s) -0.73 -1.49 0.14; Ni(s) -3.65 0.40 0.03"}, "doubts": ["Some of these results are doubtful; see the notes after them."], "notes_on_the_results": {"doubts": ["It has a moment in r²SCAN+rVV10 that differs from rev-vdW-DF2's by over 2 μB, so that energy may include the slab's own magnetism."]}, "run_times": ["a search for a fragment's poses with the learned potential PET-MAD (161 atoms): 2,463 s on 16 vCPUs (Intel Xeon).", "relaxations with a learned potential, and not DFT (161 atoms): 52 s on one shared H100.", "rev-vdW-DF2 relaxation of a slab, 5 runs (108 to 161 atoms): 70 to 2,143 s each on 16 vCPUs (AMD EPYC, Intel Xeon).", "rev-vdW-DF2 single point on a slab, with a search for lower electronic states, 4 runs (108 to 161 atoms): 66 to 763 s each on 16 vCPUs (AMD EPYC, Intel Xeon).", "r²SCAN+rVV10 single point on a slab, with a search for lower electronic states, 2 runs (108 to 161 atoms): 386 to 1,260 s each on 16 vCPUs (AMD EPYC).", "optB88-vdW single point on a slab, with a search for lower electronic states, 2 runs (108 to 161 atoms): 70 to 1,003 s each on 16 vCPUs (AMD EPYC, Intel Xeon).", "RPBE single point on a slab, with a search for lower electronic states, 2 runs (108 to 161 atoms): 69 to 453 s each on 16 vCPUs (AMD EPYC).", "rev-vdW-DF2 force constants of an adsorbate by finite differences in the DFT code, 9 runs (161 atoms): 2,033 to 5,989 s each on 16 vCPUs (AMD EPYC, Intel Xeon)."]}